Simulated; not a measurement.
{"formula": "BaIr2GaP", "space_group": "I4mm", "property": "surface energy and work function", "of": {"face": "(1 0 3)", "terminations": ["Ir, with P at 0.70 Å beneath it as cut", "Ir, with Ga at 0.46 Å beneath it as cut"]}, "method": {"name": "r²SCAN on a slab", "program": "dft", "known_error": "In our r²SCAN tests, work functions were 0.2 eV too low on average and up to 0.7 (37 faces of 16 crystals), and five elements' mean surface energies within 21% of measurement; compounds' are untested."}, "notes": ["The surface stress is rough: in our test on one face of a metal, it went from 0.8 to 1.9 N/m with the mesh and the thickness.", "The cut breaks 5.6 Ba–P (3.41 Å), 5.6 Ir–Ir (2.90 Å), 2.8 Ir–Ga (2.49 Å) and 2.8 Ir–P (2.31 Å) bonds per nm², for the two new faces together.", "The slab's two sides differ, so its energy and stress are their means, and any pair of numbers is in the order of the terminations.", "The slab is bare and stoichiometric. A learned potential (PET-OMat) chose its cut and starting positions, from which r²SCAN relaxed it, with its middle held. A reconstruction may have been missed, and no other thickness was tried.", "The values leave out spin–orbit coupling."], "caution": "Some of these results are doubtful; see the notes after them.", "structure": {"cell": {"a": 4.1, "c": 12.338}, "sites": [["Ba", "2a", 0, 0, 0], ["Ir", "4b", 0, 0.5, 0.232], ["Ga", "2a", 0, 0, 0.3464], ["P", "2a", 0, 0, 0.6453]], "relaxed_in": "r²SCAN", "starting_structure": "a calculated one from the Open Quantum Materials Database", "slab": {"atoms": 25, "thickness_A": 14.5, "surface_cell": {"a": 4.1, "b": 8.95, "gamma": 103.2}}}, "values": {"mean_surface_energy_J_per_m2": 1.14, "work_function_eV": [3.73, 3.8], "mean_tensile_surface_stress_averaged_over_directions_N_per_m": -0.4, "outer_atoms_move_out_from_slab_middle_A": [{"Ir": -0.6}, {"Ir": -0.37}]}, "ground_state": {"method": "r²SCAN", "program": "dft", "energy_above_hull_meV_per_atom": 0, "magnetic_order": "none"}, "notes_on_the_results": {"notes": ["Those differ slightly, which adds to the error of any difference between the runs, and can by itself fail a check."]}, "run_times": {"this_property": ["The learned potential PET-OMat, first guess at the structure, which DFT may not use (5 atoms): 9 s on 4 vCPUs (Intel Xeon).", "The learned potential PET-OMat, screening and relaxations of candidate slabs, 3 runs (at most 112 atoms): from 45 s (1 face) to 1.9 min (12 faces) on 16 vCPUs (AMD EPYC), summing to 3.6 min.", "r²SCAN relaxation in a fixed cell, 4 runs (cell with vacuum): from 27 s (15 atoms, 81 k-points, 5 steps) to 1.9 min (40 atoms, 30 k-points, 10 steps) on 16 vCPUs, summing to 3.9 min.", "r²SCAN single point, 6 runs: from 17 s (10 atoms, 1,100 k-points) to 3.5 min (25 atoms, 98 k-points, cell with vacuum) on 16 vCPUs, summing to 9.1 min.", "r²SCAN single point, 3 runs (5 atoms): from 1.8 min (2,156 k-points) to 3.8 min (2,254 k-points) on 4 vCPUs (Intel Xeon), summing to 8.7 min.", "r²SCAN relaxation in a fixed cell (30 atoms, 49 k-points, cell with vacuum, 4 steps): 5.0 min on 16 vCPUs (Intel Xeon).", "r²SCAN single point (30 atoms, 100 k-points, cell with vacuum): 2.7 min on 16 vCPUs (Intel Xeon).", "Together these used 7.1 vCPU-hours.", "These runs were for 5 cuts of its faces together."]}}